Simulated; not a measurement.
{"formula": "La5ZnGe2", "space_group": "I4/mcm", "property": "magnetic ground state among collinear orders", "method": {"name": "r²SCAN", "program": "dft", "known_error": "On metals with no moment on V to Ni or in an f shell in our tests, it told rightly whether a magnet has a net moment or is an antiferromagnet in 4 of 7, gave moments to 7 of 18 that have no magnetic order, and made weak magnets' moments several times too large. Its competing phases and elements may have used any of our builds. Put on one zero, their energies agreed within 0.13 meV per atom in nine of ten, but about one magnetic run in fifty ended in another state."}, "notes": ["The moments are spins alone, and a site's is that within a sphere whose radius is about 0.4 of its atom's shortest bond.", "A label such as La1 counts that element's sites, in the structure's order."], "caution": "Some of these results are doubtful; see the notes after them.", "values": {"magnetic_order": "ferromagnetic", "kind_of_order_is_decided_in_this_method": false, "net_moment_μB_per_formula_unit": 0.71, "magnetisation_T": 0.035, "site_moments_μB": {"La1": -0.03, "La2": 0.06}, "spin_polarisation_at_fermi_level_percent": -1, "list_of_orders": [{"order": "parallel spins", "energy_meV_per_magnetic_atom": 0}, {"order": "no moments", "energy_meV_per_magnetic_atom": 5.5}]}, "structure": {"cell": {"a": 8.116, "c": 14.261}, "sites": [["La", "4c", 0, 0, 0], ["La", "16l", 0.1774, 0.6774, 0.1466], ["Zn", "4a", 0, 0, 0.25], ["Ge", "8h", 0.3794, 0.8794, 0]], "relaxed_in": "r²SCAN", "starting_structure": "a calculated one from the Alexandria database"}, "ground_state": {"method": "r²SCAN", "program": "dft", "energy_above_hull_meV_per_atom": 70}, "notes_on_the_results": {"notes": ["By their coarse meshes of k-points, the list's energies can be several meV off.", "The polarisation is averaged over about 0.1 eV, and is negative since it favours the minority spin.", "The magnetic order is undecided, since a rougher run with opposed spins, which are slight within the atomic spheres, ended near or below parallel spins and wasn't followed up. The values are for the lowest of the other states. DFT often gives a metal weak moments that the real one lacks, so this one's may not be real.", "No state is clearly lower than this one, of those found from seven collinear starts. The list's distances and energies, per La, are from rougher runs with fewer k-points, on the structure relaxed from parallel spins. With the two compared states relaxed and with the full k-points, the best other state lies 5.1 meV per La higher. One rougher run, whose opposed spins are slight within the atomic spheres, ended 1.0 meV per La above parallel spins, and isn't counted among the other states. So parallel spins may lead by less or not at all."]}}